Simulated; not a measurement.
{"defect": "a dangling bond on Si, backed by three O", "passivant": "O", "place": "5.9 Å into the amorphous SiO₂ from interface 1, Si(001) under nitrided SiO₂", "stack": "nitrided SiO₂ on Si(001)", "series": ["one dangling bond's passivants (at H148, a dangling bond on Si, backed by three O) in a stack of nitrided SiO₂ on Si(001), by the passivant", "O on the dangling bonds in a stack of nitrided SiO₂ on Si(001)"], "model": "The clean cell has 262 atoms and is 12.2 × 12.2 Å in the plane. It repeats 18 Å of Si and 12 Å of amorphous SiO₂, with no vacuum. In the plane the Si has r²SCAN's lattice constant (a = 5.444 Å). The film is one small, fully bonded network of about 2.3 g/cm³, which stands in for the glass. It has six N atoms near interface 1 and three near interface 2, but its band edges and permittivity are taken as the pure oxide's. The channel's atoms with one, two and three bonds to O or N number 4, 4 and 2 at interface 1, and 4, 6 and 1 at interface 2. The cell is one of 48 networks that were annealed by switching bonds under a model of springs, with five H atoms on chosen sorts of site. The learned potential PET-MAD relaxed the lowest, and r²SCAN chose among eight for a low energy, a clean gap, a small field in the channel and a usual density. The cell was aged until 47 anneals and pushes with PET-MAD proposed nothing that r²SCAN put 0.01 eV lower. r²SCAN then relaxed its atoms and its period. A real interface has many local structures, and this is only one.", "method": "Plane-wave PAW DFT in our DFT code, with waves that fade out about a cutoff of 510 eV and end at 561, the one k-point (¼, ¼, ¼) and 0.01 eV of Gaussian smearing. The meta-GGA r²SCAN and the screened hybrid HSE06 each relaxed all the atoms, at a fixed lattice. The learned potential PET-MAD, which knows no charge, relaxed 11 starts of the bare defect and 42 with the passivant, and proposed their forms. Rough neutral single points, and then the relaxed states' orbitals, suggested which charges could be stable with the Fermi level between about -1.6 and 2.7 eV on HSE06's scale below. No charge past ±4 was tried, nor past ±2 in a cell that differs from the clean one only by an O atom or an added H. r²SCAN relaxed the likeliest forms, and any that were built by rule, with the charge +1, 0 or −1 when bare and 0 or −1 with the passivant. In each charge that the passivated one held, it also relaxed any new form among the lowest two that another learned potential found from those forms and 32 or more distortions. For the passivated defect that search had two rounds, whose starts and forms are counted together, repeats included. The second had more and other distortions, and handed up to twice as many forms to r²SCAN. HSE06 relaxed the lowest of them, and further starts. Each charge's lowest state was then solved again with a free spin and a search for lower electronic states. A charge counts only if it stays at the defect, and its periodic images are removed by this study's own solution of Komsa and Pasquarello's model for layered dielectrics. The single points are only of the charges that HSE06 holds. So small a cell can't show a shallow level. A layer's band edges are calculated apart, in the same functional on a k-mesh, and lined up by the potential at its inner atoms. They are the bulk material's, and lack a thin layer's confinement, though a monolayer's are those of the lone sheet. A crystal's have r²SCAN's shift from spin–orbit coupling, which nothing else has, and a glass's lie in the tails of its bands. No energy has vibrations or temperature.", "known_errors": "Against 10 measured activation energies of H₂'s reaction with dangling bonds and of the H's loss, with zero-point terms, HSE06 was 0.35 eV off on average (16% of their size). That missed our marks, but beat predicting no change between like cases. The others' mean misses were: HISS 0.36 eV (17%), r²SCAN 0.39 eV (18%). At the Si and Ge of a channel, its barriers counted from H₂ in the gas were on average 0.33 eV too low (21%), and its energies to free an H atom 0.48 eV too high (18%). Some of the measured barriers count from H₂ dissolved in the oxide, which could move that first error by 0.1 eV (6%) either way. Those are all in Si, SiGe, SiC or SiO₂, and no other material's, passivant's or step's energy was checked. r²SCAN's anharmonic X–H stretches were on average 2.6% from 12 measured ones, some of them on free surfaces. That failed our check, as it did no better between like cases than predicting no change. Against 10 measured levels of dangling bonds at Si and SiC under SiO₂, HSE06 was 0.58 eV off on average (28% of the gap). That failed our check, as it did no better between like cases than predicting no change. On Si its +1/0 levels were on average 0.31 eV too low (28%), and its 0/−1 levels 0.13 eV too high (12%). On SiC those of a C adatom over a second-layer C, which may not be the measured centre, were 2.01 eV too high (62%). Against 46 measured levels of main-group defects in bulk crystals, placed in the middle of such stacks' channels, HSE06 gave a value for 43, and was 0.13 eV off on average (7% of the gap). That missed our marks, but beat predicting no change between like cases. Against 24 measured levels of transition metals placed likewise, HSE06 was 0.18 eV off on average (13% of the gap). That passed our check. Against 9 measured levels in insulators, which are less surely assigned, HSE06 gave a value for 7, and was 0.54 eV off on average (8% of the insulator's calculated gap), mostly too low. That missed our marks, but beat predicting no change between like cases. Against 36 measured valence offsets at insulators, HSE06 was 0.73 eV off on average (36% of their size), mostly too low. That missed our marks, but beat predicting no change between like cases. HSE06's isotropic hyperfine couplings were a median of 22% from 9 measured ones. That missed our marks, but beat predicting no change between like cases. A 4×4 k-mesh moved r²SCAN's formation energies of seven defects by up to 0.03 eV (about 1%) in a stack on Si that is 12 Å wide, and a Si vacancy's by 0.18 eV (about 5%) in one of 11 Å. The search for forms had one round unless the method says two, and it can miss a lower one, above all in a glass. After one round, a harder search put some charge over 0.1 eV lower in r²SCAN in 18 of 70 random defects, by 0.55 eV on average (19% of those formation energies) and up to 1.3. After two, a third round did so in 8 of 50 others, by 0.47 eV on average (23% of those formation energies) and up to 1.0. A state with fewer than two unpaired electrons had our DFT code's light search for lower electronic states, and its standard one lowered none of 180 such states. In 139 defects, VASP's r²SCAN levels on the same structures differed by 0.02 eV on average (0.8% of the first layer's HSE06 gap). In 73 cases drawn at random, a wider search from another seed found a passivated form over 0.1 eV lower in r²SCAN for 21, by up to 3.44 eV (74% of its binding energy). In 69 cases, VASP's r²SCAN binding energy on the same structures differed by 0.03 eV on average (0.5%).", "notes": ["The stack was built round an H atom at this site, so a larger passivant may have less room than one that was there as the insulator grew.", "In each charge the search preferred forms in which the passivant stays as a cap on that atom. One with other bonds can be lower.", "In HSE06 the passivant isn't only a cap, as it also bonds to other atoms: in charge −1, Si179. Such a charge's energies aren't those of one bond.", "Bare: The defect may have further levels in its own layer's wider gap, since a charge whose orbital lies in the bands of Si can't be kept on it here.", "Bare: At a level outside the gap of Si, one of the two charges would in time give its carrier to those bands. It stays at the defect here, since this thin cell's gap is wider or its own atoms hold it.", "With the passivant: Other charges were tried only in r²SCAN, which gave none that HSE06 took up. This cell can't show a shallow level.", "With the passivant: The defect may have further levels in its own layer's wider gap, since a charge whose orbital lies in the bands of Si can't be kept on it here."], "conventions": "Edges, levels and orbitals count from each functional's own valence edge of Si, where that layer comes nearest to the bare defect. A built-in field makes that edge vary with depth, which moves any energy that changes the charge. A binding energy is what it takes to remove the passivant, and a reaction energy is negative where passivation gives energy off. An energy at an edge or at mid-gap has the Fermi level there in Si, and each defect in its lowest held charge. Atoms keep their numbers in the clean stack, added ones follow those, and z runs across the layers. Each near atom is at its periodic image nearest the defect, so a bond may cross the cell's edge. An IAO charge is an atom's charge in our DFT code's intrinsic atomic orbitals.", "band_edges_eV": {"HSE06": {"Si": {"valence": 0.0, "conduction": 1.13}, "amorphous SiO₂": {"valence": -3.78, "conduction": 3.69}}, "HISS": {"Si": {"valence": 0.0, "conduction": 1.41}, "amorphous SiO₂": {"valence": -4.28, "conduction": 4.26}}, "TASK": {"Si": {"valence": 0.0, "conduction": 1.0}, "amorphous SiO₂": {"valence": -3.59, "conduction": 4.91}}, "r²SCAN": {"Si": {"valence": 0.0, "conduction": 0.76}, "amorphous SiO₂": {"valence": -3.2, "conduction": 3.16}}, "G₀W₀ from HSE06, in the bulk crystal, on HSE06's scale, with no like correction to the defect's levels": {"known_error": "G₀W₀'s edges aren't shown to be better than the hybrids'. It has no vertex terms or vibrations, its gap of Si is 1.41 eV, or 26% over the 1.12 measured at room temperature, and a start from r²SCAN made seven crystals' gaps 6 to 15% narrower.", "Si": {"valence": -0.55, "conduction": 0.86}}}, "binding_energy_eV": {"against a free O atom": {"with both in charge −1": {"HSE06": 7.6, "HISS": 7.74, "r²SCAN": 7.87}, "at the valence edge": {"HSE06": 5.57, "HISS": 5.12, "r²SCAN": 6.33}, "at mid-gap": {"HSE06": 6.31, "HISS": 6.2, "r²SCAN": 6.71}, "at the conduction edge": {"HSE06": 6.87, "HISS": 6.91, "r²SCAN": 7.09}}}, "reaction_energy_at_mid-gap_eV": {"exchanging atoms with O₂ molecules": {"HSE06": -3.59, "HISS": -3.67, "r²SCAN": -3.88}, "from H₂O, giving off H₂": {"HSE06": -0.98, "HISS": -0.91, "r²SCAN": -1.4}}, "effect on the gap of Si": {"bare, it has a deep level in the gap; with the passivant, it has the charge −1 across the gap, as a fixed charge or an ionised acceptor": ["HSE06", "HISS"], "bare, it is neutral across the gap; with the passivant, it has the charge −1 across the gap, as a fixed charge or an ionised acceptor": ["r²SCAN"]}, "lowest_held_charges_as_the_Fermi_level_rises_through_that_gap": {"bare": {"HSE06": ["+1", "0"], "HISS": ["+1", "0"], "TASK": ["0"], "r²SCAN": ["0"]}, "passivated": {"HSE06": ["−1"], "HISS": ["−1"], "r²SCAN": ["−1"]}}, "charge_transition_levels_eV": {"bare": {"+1/0": {"HSE06": 0.18, "HISS": 0.38, "TASK": -0.12, "r²SCAN": -0.2}, "0/−1": {"HSE06": 1.85, "HISS": 2.24, "TASK": 1.85, "r²SCAN": 1.53}}, "passivated": "No deep level was found."}, "agreement_of_the_functionals": {"spread_of_the_binding_energy_at_mid-gap": "0.51 eV, or 8% of HSE06's binding energy", "all_give_the_reaction_with_the_elements_one_sign": true, "all_give_one_effect_on_the_gap": false}, "bare_at_mid-gap_in_HSE06": [{"charge": "0", "net_spin_moment_mu_B": 1, "atoms": [{"atom": "Si147", "bonds_angstrom": {"O196": 1.635, "O199": 1.637, "O206": 1.639}, "bond_angles_degrees": [102.9, 113.1, 113.6], "iao_charge": 1.37, "iao_charge_in_the_clean_stack": 1.58}], "largest_move_of_a_host_atom_angstrom": {"within 5 Å": 0.06, "beyond": 0.05}, "hirshfeld_spins": {"Si147": 0.62}, "hyperfine_couplings_MHz": [{"atom": "Si147", "isotope": "Si-29", "isotropic": -1101.6, "principal_values": [-1214.5, -1045.4, -1044.9]}, {"atom": "O206", "isotope": "O-17", "isotropic": -75.4, "principal_values": [-101.0, -63.3, -61.8]}, {"atom": "O196", "isotope": "O-17", "isotropic": -61.9, "principal_values": [-85.7, -50.5, -49.5]}, {"atom": "O199", "isotope": "O-17", "isotropic": -51.9, "principal_values": [-76.5, -40.1, -39.1]}], "localised_orbitals": [{"eV": -0.68, "spin": "up", "filling": 1.0, "share_on_the_near_atoms": 0.95, "largest_shares": {"Si147": 0.57, "O206": 0.1, "O196": 0.09, "O199": 0.09}}], "included_correction_for_periodic_images_eV": 0.0}], "passivated_in_HSE06": [{"charge": "−1", "net_spin_moment_mu_B": 0, "atoms": [{"atom": "O263", "bonds_angstrom": {"Si147": 1.578, "Si179": 1.808}, "bond_angles_degrees": [145.5], "iao_charge": -0.95}, {"atom": "Si147", "bonds_angstrom": {"O263": 1.578, "O206": 1.642, "O196": 1.644, "O199": 1.653}, "bond_angles_degrees": [100.0, 106.6, 108.0, 108.1, 116.0, 118.3], "iao_charge": 1.8, "iao_charge_in_the_clean_stack": 1.58}], "new_bonds_angstrom": {"Si147–O263": 1.58, "Si179–O263": 1.81}, "largest_move_of_a_host_atom_angstrom": {"within 5 Å": 0.61, "beyond": 0.24}, "localised_orbitals": [{"eV": -2.59, "spin": "both", "filling": 1.0, "share_on_the_near_atoms": 0.45, "largest_shares": {"O263": 0.26, "O239": 0.07}}], "included_correction_for_periodic_images_eV": 0.1, "near_atoms_angstrom": {"O263": [0.18, -0.34, 0.69], "Si147": [-0.18, 0.34, -0.69], "O196": [-1.42, -0.53, -1.33], "O206": [-0.47, 1.93, -0.42], "O199": [0.92, 0.22, -1.92], "Si179": [-0.36, -0.62, 2.39], "O239": [-1.94, -0.33, 2.02], "O249": [0.68, 0.58, 2.87], "Si159": [-1.71, -2.12, -1.33], "O253": [-0.91, -2.92, -0.18], "O238": [0.07, -2.21, 2.24], "Si156": [-0.03, 3.2, 0.49], "Si183": [0.26, -3.11, 0.94], "O190": [2.84, -0.24, 1.59], "O211": [1.68, -2.83, 0.19], "Si176": [1.97, 1.15, -2.71], "Si161": [2.26, 0.72, 2.74], "O200": [1.59, 2.64, -2.19], "O258": [-0.75, -0.9, 4.1]}}], "higher_forms_with_the_passivant": {"charge −1": {"r²SCAN": [{"eV_higher": 0.14, "net_spin_moment_mu_B": 0, "new_bonds_angstrom": {"Si147–O263": 1.58, "Si161–O263": 1.82}}, {"eV_higher": 0.29, "net_spin_moment_mu_B": 0, "new_bonds_angstrom": {"Si147–O263": 1.58, "Si183–O263": 1.87}}]}}, "charges_tried_and_not_held_with_the_passivant": {"r²SCAN": {"0": "a hole lay in the stack's own filled states, wholly or in part"}}, "run_times": ["r²SCAN relaxation in our DFT code, 5 runs (261 to 262 atoms): 54 to 347 s each on 16 vCPUs (AMD EPYC).", "search of the defect's forms with the learned potential PET-MAD, 3 runs (261 to 262 atoms): 213 to 431 s each on 16 vCPUs (AMD EPYC, Intel Xeon).", "r²SCAN single point with a search for lower states in our DFT code, 4 runs (261 to 262 atoms): 105 to 1,019 s each on 16 vCPUs (AMD EPYC).", "r²SCAN rough single points on the proposed forms in our DFT code, 2 runs (261 to 262 atoms): 116 to 139 s each on 16 vCPUs (AMD EPYC, Intel Xeon 6975P-C).", "HSE06 relaxation in our DFT code, 4 runs (261 to 262 atoms): 18 to 27 s each on one H200.", "HSE06 single point with a search for lower states in our DFT code, 4 runs (261 to 262 atoms): 33 to 48 s each on one H200.", "HISS single point with a search for lower states in our DFT code, 4 runs (261 to 262 atoms): 49 to 62 s each on one H200.", "TASK single point with a search for lower states in our DFT code, 4 runs (261 to 262 atoms): 126 to 253 s each on 16 vCPUs (AMD EPYC).", "r²SCAN relaxation in our DFT code, 5 runs (262 atoms): 11 to 17 s each on one H100.", "relaxations with a learned potential, and not DFT, 2 runs (262 atoms): 7 to 12 s each on one shared H100.", "r²SCAN single point with a search for lower states in our DFT code (262 atoms): 13 s on one H100.", "HSE06 relaxation in our DFT code (262 atoms): 18 s on one H100.", "HSE06 single point with a search for lower states in our DFT code (262 atoms): 54 s on one H100.", "HISS single point with a search for lower states in our DFT code (262 atoms): 56 s on one H100."]}